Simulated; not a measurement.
{"material": "amorphous SiO₂/largely crystalline HfO₂ with an oxide layer of 75% Nb and 25% Dy", "family": "dipole layers between amorphous silica and largely crystalline hafnia", "design": {"dopant": "Dy", "codopant": "Nb", "share": 75}, "added_cations_1e14_per_cm2": {"Dy": 1.81, "Nb": 5.44}, "method": "Learned potentials made this structure. NEP89 quenched the two films, and PET-MAD relaxed them, and then, with every mass set to 25 u, melted the middle of the stack at 5000 K, held it at 3200 K for 4.5 ps, cooled it to 1400 K in 9 ps and then to 100 K, and relaxed it. r²SCAN in our DFT code at 500 eV (PAW, Γ point, dipole correction) then relaxed it for up to 12 steps, towards 0.12 eV/Å. Atoms tagged 0 stayed where the potentials put them, and those tagged 2 moved as one body. The undoped stacks' and crystalline oxides' values were calculated beforehand in our DFT code, with the same PAW files. A threshold shift is the vacuum step of a blank, which is the same stack with a layer of HfO₂, less this stack's. The learned potential is poor for open 4f shells, so it melted Y in place of Dy, and only the DFT relaxation tells the two apart. There Dy is trivalent, with its 4f electrons held in the core, so their levels are left out of the gap.", "check_against_measurements": "This method missed its check: for six elements, differences between mean shifts were 0.32 V off, where 0.25 was allowed and predicting no change gives 0.44. That supports a large change's direction, and not its size. The other quantities are unchecked. Measured with Dy alone, in other stacks: about −0.25 V from a 1 nm cap, of which an unknown share reached the interface (Van Elshocht et al., Journal of Vacuum Science and Technology B 27, 209, 2009). No measured shift was compared for Nb.", "limits": "There is no silicon channel, gate metal or fixed charge, and the layer was put at the interface by hand. The potentials have no explicit long-range electrostatics. PET-MAD's energies favour large dipoles more than r²SCAN's do, so it probably exaggerates differences between layers. The slab's free faces can set its gap. The melt's height is fixed by an assumed volume for each oxide, which the added thickness mostly repeats.", "note": "This is one small glass. Its step scatters from glass to glass by 0.6 to 1.2 V, depending on the layer, so only the mean of many is a prediction. A state's shares are as our DFT code divides it among the atoms, and another division would give other shares.", "caution": "Some of these results are doubtful; see the notes after them.", "zero_of_the_shifts": "The blank only adds HfO₂ to HfO₂, which should shift nothing, yet its vacuum step lies 0.26 ± 0.05 V from that of the stack with no layer, for an unknown cause. So the zero of these shifts is unsure by about that much, and those from the blank were mostly more negative than the measured ones. This layer's mean shift is negative from the blank and positive from the stack with no layer, so the calculation doesn't show which way it moves a threshold.", "threshold_shift_of_all_cells_V": {"mean": -0.151, "standard_error": 0.07, "cells": 128, "mean_from_the_stack_with_no_layer": 0.113}, "r2SCAN": {"vacuum_step_hafnia_less_silica_eV": -0.752, "slab_gap_eV": 3.385, "highest_filled_state_shares": {"O": 0.95, "Si": 0.0, "Hf": 0.05, "Nb": 0.0, "Dy": 0.0}, "lowest_empty_state_shares": {"O": 0.31, "Si": 0.0, "Hf": 0.05, "Nb": 0.63, "Dy": 0.01}, "threshold_shift_V": -0.199, "largest_force_left_eV_per_angstrom": 0.081, "dopants": {"Dy": {"effective_coordination_number": 5.89, "oxygen_bond_angstrom": 2.308, "share_of_its_oxygens_on_Si": 0.08, "share_of_its_oxygens_on_Hf": 0.69}, "Nb": {"effective_coordination_number": 4.32, "oxygen_bond_angstrom": 1.893, "share_of_its_oxygens_on_Si": 0.31, "share_of_its_oxygens_on_Hf": 0.5}}, "Si_O_Si_bridges": 44, "oxygens_on_one_Si": 8, "O_O_bonds": 0}, "structure_from_the_learned_potentials": {"cell_angstrom": [10.5, 10.5, 30.0], "elements": "O O O O Si O O Si O O O Si O O Si O O Si O O O O O O O O O O Si O Si O Si O O Si O Si O O O O Si O Si O O Si O O Si Si Si O O Si O O O O O Si Si O Si Si O Si Si Si O O O O O O O O O O Hf Hf Hf Hf Hf O Hf O O Hf Hf O O O O O O O O Hf O O O Hf Hf O Hf O O Hf Hf O Hf O O Hf O O O O O O Hf O O Hf Hf Hf O O Hf Hf Hf O Hf O O O O O O O O O O O Nb Dy O O O Nb O O O O O O O O O Nb Nb Nb O Dy O O Nb O", "tags": "01000010101100001000110010110110011101110110101010101000111111100011011021212121222121112212122222112212122111122221211112211211211122221111122111111111111111111111111111", "positions_angstrom": [[1.927, 1.31, 7.876], [5.02, 0.819, 15.43], [3.949, 4.829, 6.105], [0.362, 1.265, 5.755], [1.901, 1.433, 6.243], [4.692, 8.739, 5.621], [5.926, 6.607, 12.115], [2.369, 4.428, 6.235], [2.584, 1.936, 16.826], [0.579, 6.617, 7.678], [0.382, 6.751, 12.549], [4.631, 5.935, 12.792], [9.398, 4.539, 7.456], [5.057, 4.369, 8.305], [8.849, 8.543, 6.3], [2.846, 0.21, 5.728], [0.298, 9.15, 11.966], [0.757, 1.27, 8.992], [10.086, 7.746, 5.579], [2.122, 8.178, 6.1], [9.797, 1.039, 12.104], [8.404, 6.341, 12.218], [7.41, 8.107, 5.668], [7.438, 3.297, 8.681], [3.734, 1.672, 11.638], [5.612, 6.641, 6.914], [4.567, 7.961, 9.809], [1.983, 7.769, 10.454], [5.364, 5.053, 6.874], [0.739, 3.7, 12.224], [4.063, 3.249, 11.341], [6.166, 9.104, 7.739], [8.04, 3.655, 7.204], [2.786, 3.917, 10.583], [0.389, 5.038, 9.826], [8.767, 8.348, 9.493], [9.86, 1.13, 8.188], [10.163, 10.326, 11.09], [5.652, 0.352, 12.71], [0.634, 2.57, 9.891], [2.357, 2.89, 5.681], [8.904, 9.84, 10.164], [7.192, 6.48, 11.158], [6.804, 4.389, 6.393], [1.169, 3.865, 10.655], [1.598, 4.3, 7.69], [3.606, 9.478, 11.742], [5.981, 8.136, 6.431], [5.414, 3.09, 10.467], [1.528, 5.65, 5.48], [4.576, 0.259, 11.47], [9.491, 1.085, 6.6], [6.203, 4.009, 9.426], [8.904, 10.156, 6.149], [3.611, 9.394, 7.926], [0.962, 7.053, 6.161], [4.408, 4.332, 12.522], [9.978, 7.486, 10.112], [7.408, 7.726, 10.134], [0.894, 0.092, 10.054], [6.934, 5.216, 10.203], [5.874, 10.452, 14.279], [3.471, 8.018, 11.027], [8.875, 8.168, 7.874], [4.966, 9.235, 8.818], [0.256, 5.11, 8.194], [3.476, 6.836, 12.137], [9.44, 6.922, 13.309], [3.306, 9.262, 6.327], [0.596, 7.717, 11.253], [5.161, 10.469, 9.934], [8.444, 2.309, 6.38], [2.555, 6.497, 24.458], [2.536, 0.168, 20.905], [2.551, 1.248, 24.461], [9.07, 3.067, 14.217], [6.053, 8.937, 24.517], [6.044, 2.556, 20.523], [4.3, 1.288, 22.507], [4.354, 10.414, 18.873], [9.554, 5.126, 22.987], [4.304, 2.541, 24.091], [0.804, 7.79, 24.088], [9.587, 3.927, 19.099], [7.802, 7.79, 24.088], [4.739, 6.137, 14.386], [0.796, 6.5, 20.278], [9.595, 0.051, 20.83], [7.802, 1.29, 22.506], [0.804, 2.54, 24.089], [0.893, 1.287, 20.259], [2.554, 8.938, 24.52], [4.371, 5.031, 18.905], [0.805, 4.011, 22.7], [0.799, 1.289, 22.505], [2.554, 3.689, 24.518], [9.552, 6.494, 24.459], [7.801, 6.54, 22.504], [3.715, 4.171, 16.207], [1.804, 8.209, 17.483], [6.052, 6.497, 24.458], [9.554, 3.686, 24.512], [5.571, 7.823, 20.216], [2.556, 10.376, 22.992], [9.443, 9.178, 19.289], [6.053, 1.248, 24.461], [6.053, 5.126, 22.988], [6.309, 3.397, 14.677], [9.567, 5.298, 20.801], [7.817, 6.605, 20.42], [4.227, 1.351, 20.359], [7.803, 9.263, 22.701], [6.053, 10.377, 22.991], [9.554, 8.934, 24.512], [6.054, 3.688, 24.515], [7.858, 1.456, 20.36], [4.301, 6.538, 22.502], [9.104, 8.471, 13.787], [6.399, 3.934, 17.108], [9.284, 0.834, 16.338], [6.053, 5.367, 20.841], [4.303, 4.011, 22.701], [4.303, 7.788, 24.089], [9.663, 7.81, 20.714], [2.564, 2.517, 20.028], [7.804, 2.541, 24.089], [6.153, 9.352, 19.135], [6.159, 3.989, 19.111], [4.303, 9.261, 22.702], [2.473, 5.485, 20.947], [0.81, 0.842, 16.805], [4.164, 6.42, 20.321], [9.555, 10.376, 22.989], [0.807, 9.262, 22.702], [2.554, 5.126, 22.988], [7.803, 4.013, 22.7], [6.093, 0.063, 20.833], [7.928, 2.67, 18.667], [9.679, 2.545, 20.576], [8.563, 8.1, 16.435], [9.4, 4.578, 16.967], [9.554, 1.244, 24.461], [0.802, 6.537, 22.504], [3.491, 7.448, 16.671], [5.682, 9.174, 17.118], [9.384, 6.116, 14.714], [9.799, 6.356, 16.559], [7.938, 2.698, 16.113], [2.652, 10.012, 16.886], [7.431, 0.089, 14.742], [7.757, 8.024, 19.008], [4.073, 0.823, 17.108], [10.429, 7.553, 18.278], [0.873, 1.58, 14.718], [5.386, 8.903, 14.408], [6.216, 6.375, 16.382], [0.456, 2.34, 18.29], [4.64, 2.274, 18.327], [1.067, 6.584, 16.302], [0.357, 9.383, 16.01], [0.653, 10.235, 18.652], [10.44, 2.352, 13.355], [9.026, 9.515, 15.397], [5.143, 7.792, 15.96], [0.823, 5.022, 18.881], [2.605, 3.771, 18.16], [2.452, 7.519, 19.325], [7.851, 5.193, 19.027], [5.358, 4.613, 15.645], [7.865, 0.01, 18.914]]}, "structure_after_r2SCAN": {"cell_angstrom": [10.5, 10.5, 30.0], "elements": "O O O O Si O O Si O O O Si O O Si O O Si O O O O O O O O O O Si O Si O Si O O Si O Si O O O O Si O Si O O Si O O Si Si Si O O Si O O O O O Si Si O Si Si O Si Si Si O O O O O O O O O O Hf Hf Hf Hf Hf O Hf O O Hf Hf O O O O O O O O Hf O O O Hf Hf O Hf O O Hf Hf O Hf O O Hf O O O O O O Hf O O Hf Hf Hf O O Hf Hf Hf O Hf O O O O O O O O O O O Nb Dy O O O Nb O O O O O O O O O Nb Nb Nb O Dy O O Nb O", "tags": "01000010101100001000110010110110011101110110101010101000111111100011011021212121222121112212122222112212122111122221211112211211211122221111122111111111111111111111111111", "positions_angstrom": [[1.927, 1.31, 7.876], [5.198, 0.405, 15.308], [3.949, 4.829, 6.105], [0.362, 1.265, 5.755], [1.901, 1.433, 6.243], [4.692, 8.739, 5.621], [6.118, 6.499, 12.281], [2.369, 4.428, 6.235], [2.653, 1.259, 16.617], [0.579, 6.617, 7.678], [0.506, 6.506, 12.367], [4.728, 5.784, 12.694], [9.398, 4.539, 7.456], [5.057, 4.369, 8.305], [8.849, 8.543, 6.3], [2.846, 0.21, 5.728], [0.417, 8.978, 11.875], [0.757, 1.27, 8.992], [10.086, 7.746, 5.579], [2.122, 8.178, 6.1], [9.87, 0.858, 12.056], [8.558, 5.866, 11.95], [7.41, 8.107, 5.668], [7.438, 3.297, 8.681], [3.747, 1.542, 11.686], [5.612, 6.641, 6.914], [4.639, 7.908, 9.746], [2.05, 7.58, 10.32], [5.364, 5.053, 6.874], [0.674, 3.579, 12.261], [4.057, 3.088, 11.262], [6.166, 9.104, 7.739], [8.04, 3.655, 7.204], [2.736, 3.763, 10.6], [0.404, 4.981, 9.826], [8.782, 8.248, 9.491], [9.86, 1.13, 8.188], [10.25, 10.167, 11.037], [5.658, 0.026, 12.622], [0.56, 2.522, 9.922], [2.357, 2.89, 5.681], [8.943, 9.72, 10.168], [7.232, 6.301, 11.147], [6.804, 4.389, 6.393], [1.118, 3.793, 10.705], [1.598, 4.3, 7.69], [3.526, 9.365, 11.629], [5.981, 8.136, 6.431], [5.333, 2.854, 10.299], [1.528, 5.65, 5.48], [4.542, 0.123, 11.445], [9.491, 1.085, 6.6], [6.14, 3.892, 9.4], [8.904, 10.156, 6.149], [3.611, 9.394, 7.926], [0.962, 7.053, 6.161], [4.536, 4.209, 12.333], [10.018, 7.382, 10.031], [7.462, 7.568, 10.15], [0.936, 0.026, 9.982], [6.694, 5.117, 10.237], [5.891, 9.955, 14.124], [3.51, 7.899, 10.922], [8.875, 8.168, 7.874], [4.966, 9.235, 8.818], [0.256, 5.11, 8.194], [3.624, 6.708, 12.001], [9.536, 6.476, 13.083], [3.306, 9.262, 6.327], [0.672, 7.55, 11.137], [5.151, 10.442, 9.916], [8.444, 2.309, 6.38], [2.581, 5.686, 24.185], [2.548, -0.596, 20.64], [2.577, 0.436, 24.188], [8.98, 2.577, 14.23], [6.079, 8.126, 24.244], [6.088, 1.83, 20.271], [4.326, 0.476, 22.234], [4.301, 9.719, 18.656], [9.58, 4.314, 22.713], [4.329, 1.729, 23.818], [0.83, 6.978, 23.815], [9.622, 3.142, 18.757], [7.828, 6.978, 23.815], [4.65, 5.775, 14.299], [0.845, 5.698, 20.035], [9.618, -0.748, 20.556], [7.828, 0.478, 22.233], [0.83, 1.728, 23.816], [0.916, 0.496, 19.985], [2.58, 8.126, 24.247], [4.41, 4.276, 18.617], [0.831, 3.2, 22.427], [0.825, 0.477, 22.232], [2.58, 2.877, 24.245], [9.578, 5.682, 24.186], [7.826, 5.728, 22.231], [3.697, 3.587, 15.924], [1.835, 7.566, 17.303], [6.078, 5.685, 24.185], [9.58, 2.874, 24.239], [5.235, 7.21, 19.809], [2.582, 9.564, 22.718], [9.419, 8.414, 19.015], [6.079, 0.436, 24.188], [6.079, 4.315, 22.714], [6.179, 2.905, 14.314], [9.604, 4.472, 20.53], [7.946, 5.76, 20.169], [4.232, 0.634, 20.128], [7.829, 8.451, 22.428], [6.079, 9.565, 22.718], [9.58, 8.123, 24.239], [6.08, 2.876, 24.242], [7.874, 0.701, 20.072], [4.327, 5.726, 22.228], [9.053, 7.983, 13.517], [6.376, 3.254, 16.789], [9.33, 0.204, 16.096], [6.093, 4.669, 20.54], [4.329, 3.199, 22.428], [4.329, 6.977, 23.815], [9.713, 7.008, 20.419], [2.576, 1.752, 19.749], [7.83, 1.729, 23.816], [6.119, 8.641, 18.879], [6.195, 3.241, 18.816], [4.329, 8.449, 22.429], [2.497, 4.656, 20.674], [0.87, 0.202, 16.524], [4.177, 5.629, 20.064], [9.581, 9.564, 22.716], [0.833, 8.451, 22.429], [2.58, 4.314, 22.715], [7.829, 3.201, 22.426], [6.12, -0.688, 20.562], [7.91, 1.906, 18.34], [9.682, 1.758, 20.263], [8.594, 7.549, 16.257], [9.55, 4.02, 16.72], [9.58, 0.432, 24.188], [0.828, 5.725, 22.231], [3.62, 6.855, 16.65], [5.692, 8.733, 16.854], [9.521, 5.598, 14.429], [9.916, 5.749, 16.3], [7.61, 1.745, 15.74], [2.685, 9.35, 16.593], [7.461, -0.392, 14.539], [7.678, 7.274, 18.91], [4.131, 0.127, 16.912], [10.415, 6.855, 17.978], [0.918, 1.219, 14.586], [5.32, 8.451, 14.234], [6.261, 5.833, 16.188], [0.485, 1.597, 18.024], [4.714, 1.571, 18.093], [1.211, 5.976, 16.073], [0.397, 8.759, 15.678], [0.675, 9.467, 18.365], [10.443, 2.121, 13.346], [9.069, 8.937, 15.193], [5.168, 7.233, 15.774], [0.859, 4.252, 18.63], [2.644, 3.082, 17.906], [2.384, 6.756, 19.11], [7.898, 4.412, 18.728], [5.34, 4.072, 15.405], [7.888, -0.734, 18.625]]}, "notes_on_the_results": {"known_limit": "Where our DFT code holds a lanthanide's 4f shell in the core, it uses pslibrary's PAW files with an added f projector. That projector was set by agreement with VASP, so a repeat in VASP isn't wholly independent. "}, "run_times": ["melt and quench of 2 cells with the learned potential PET-MAD, 64 runs (170 atoms): 2,602 to 6,623 s each on 4 vCPUs (AMD EPYC, Intel Xeon).", "r²SCAN relaxation in our DFT code, 128 runs (170 atoms): 112 to 731 s each on 16 vCPUs (AMD EPYC, Intel Xeon).", "HSE06 single point in our DFT code, 4 runs (170 atoms): 587 to 910 s each on 16 vCPUs (AMD EPYC, Intel Xeon)."]}